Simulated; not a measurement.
{"formula": "La2Ir4GaSb3", "space_group": "P-4m2", "property": "Mössbauer parameters", "of": {"nucleus": "193Ir"}, "method": {"name": "r²SCAN", "program": "dft", "known_error": "These runs use's own PAW data, which differ from the ground state's."}, "notes": ["Spin–orbit coupling is left out, which can move the gradients at and beside Ir and Sb. In our tests it moved some heavy elements' by next to nothing, and Bi's in Bi₂Se₃ by over half.", "Where the asymmetry is near 1, the signs and Vzz's axis say little."], "structure": {"cell": {"a": 4.401, "c": 10.837}, "sites": [["La", "2g", 0, 0.5, 0.2588], ["Ir", "1a", 0, 0, 0], ["Ir", "1b", 0.5, 0.5, 0], ["Ir", "2g", 0, 0.5, 0.626], ["Ga", "1c", 0.5, 0.5, 0.5], ["Sb", "1d", 0, 0, 0.5], ["Sb", "2g", 0, 0.5, 0.8633]], "relaxed_in": "r²SCAN", "starting_structure": "a calculated one from the Alexandria database"}, "values": {"sites": {"Ir1": {"isomer_shift_mm_per_s": -1.26, "quadrupole_splitting_mm_per_s": -2.29, "Vzz_1e21_V_per_m2": -14.8, "asymmetry": 0, "Vzz_axis": "along c"}, "Ir2": {"isomer_shift_mm_per_s": -1.25, "quadrupole_splitting_mm_per_s": -2.07, "Vzz_1e21_V_per_m2": -13.4, "asymmetry": 0, "Vzz_axis": "along c"}, "Ir3": {"isomer_shift_mm_per_s": 0.14, "quadrupole_splitting_mm_per_s": 1.51, "Vzz_1e21_V_per_m2": 8.89, "asymmetry": 0.81, "Vzz_axis": "at right angles to c"}}, "mean_isomer_shift_mm_per_s": -0.56}, "ground_state": {"method": "r²SCAN", "program": "dft", "energy_above_hull_meV_per_atom": 21, "magnetic_order": "none"}, "notes_on_the_results": {"notes": ["The parameters are for atoms at rest. Velocities are for the γ ray of 73 keV. The splitting has the sign of eQVzz, for the ground level's tabulated quadrupole moment Q of +751 mb (Stone, IAEA, INDC(NDS)-0833, 2021). A site's number counts its element's sites in the structure's order.", "By Löwdin's projections in the DFT code, Ir1's d orbitals hold 8.19 electrons, and dxy + dx²−y² − (dxz + dyz)/2 − dz² is −0.17, with z along the axis of Vzz; Ir2's d orbitals hold 8.19 electrons, and dxy + dx²−y² − (dxz + dyz)/2 − dz² is −0.15, with z along the axis of Vzz; Ir3's d orbitals hold 8.23 electrons, and dxy + dx²−y² − (dxz + dyz)/2 − dz² is +0.02, with z along the axis of Vzz. These counts move charge from anions to cations, so they compare only between sites with like neighbours, and to about 0.03 electron. A positive imbalance makes Vzz more positive, but uneven p orbitals, which aren't counted, often outweigh it.", "The isomer shift is against Ir metal, from the density at the nucleus by a straight line that is fitted to the measured shifts of 7 sites. So few sites make the known error itself unsure, and five of them are complex ions, which we calculated in salts of our own choice."]}, "run_times": {"this_property": ["r²SCAN single point with electric field gradients (10 atoms, 1,960 k-points): 94 s on 4 vCPUs (Intel Xeon).", "r²SCAN single point with electric field gradients on a coarser k-mesh as a check (10 atoms, 864 k-points): 86 s on 4 vCPUs (Intel Xeon).", "r²SCAN single point (10 atoms, 432 k-points): 54 s on 4 vCPUs (AMD EPYC).", "Together these used 16 vCPU-minutes."]}}